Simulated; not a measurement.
{"formula": "PbPu2O6", "space_group": "C2/m", "property": "relaxed structure and formation energy", "method": {"name": "r²SCAN", "program": "dft", "known_error": "On compounds of Pa to Cm in our tests, with or without rVV10, it missed over 50 measured formation enthalpies by 0.07 to 0.08 eV per atom and 147 volumes by 2.2% on average."}, "notes": ["A learned potential took the relaxation's first steps, and DFT finished it. No distortion of lower symmetry was looked for, except any that an order of spins or orbitals brings, so the crystal may be unstable against one.", "The values with spin–orbit coupling rest on a further run, with no atom moved and the spins started along c. All the others leave it out. With Pa to Cm we haven't tested the coupling's effect on the formation energy against measurement, and it can differ much between functionals and between programs.", "The hull is built from a list of measured and predicted phases of these elements, in the same method. Most of those were relaxed by a learned potential and then loosely by DFT, which in a few left the potential's cell as it was.", "In our tests the cohesive energies of Th to Cm missed by up to 1 eV per atom.", "Without spin–orbit coupling, which lowers free atoms of Tl, Pb, Bi and Po, the cohesive energy is too high.", "The density takes Pu's mass number as 244.", "A label such as O1 counts that element's sites, in the structure's order.", "The formation energy is relative to fcc Pb, distorted δ-Pu (not its usual form, antiferromagnetic in r²SCAN, unlike the real metal) and O₂ molecules.", "Our list of phases has no other structure of this formula, so none was compared.", "A partly filled 5f shell has several states in r²SCAN, and a calculation can end in one that is up to 0.1 eV per atom above the lowest, with another gap and another ranking of the magnetic orders.", "The moments on plutonium are the spins alone, without the orbital moment, which opposes the spin and is usually as large or larger. The real moments on plutonium, and their order, may be quite different, or they may vanish.", "Plutonium has no stable isotope, so this crystal is radioactive.", "Its gap is called direct or indirect in the zone of the magnetic cell, which is twice as large as the crystal's primitive cell and folds its bands. r²SCAN puts the filled 5f levels of plutonium too high and the empty ones too low, so the real gap may be much wider than r²SCAN's, as it was by 1.5 to 2 eV in our tests of three dioxides.", "r²SCAN can choose the wrong magnetic order, or give one to a crystal that really has none."], "structure": {"cell": {"a": 11.691, "b": 4.314, "c": 7.696, "beta": 125.82}, "sites": [["Pb", "2a", 0, 0, 0], ["Pu", "4i", 0.1775, 0, 0.6027], ["O", "4i", 0.0073, 0, 0.6773], ["O", "4i", 0.2756, 0, 0.4138], ["O", "4i", 0.3457, 0, 0.8836]], "relaxed_in": "r²SCAN", "before_relaxation": {"source": "a calculated one from the Alexandria database", "space_group": "C2/m", "cell": {"a": 11.45, "b": 4.294, "c": 7.739, "beta": 122.62}, "sites": [["Pb", "2a", 0, 0, 0], ["Pu", "4i", 0.1761, 0, 0.5985], ["O", "4i", 0.0061, 0, 0.6736], ["O", "4i", 0.2888, 0, 0.4272], ["O", "4i", 0.3422, 0, 0.872]]}}, "values": {"formation_energy_eV_per_atom": -2.592, "energy_above_hull_meV_per_atom": 117, "cohesive_energy_eV_per_atom": 5.52, "band_gap_eV": 1.2, "gap_is_direct": true, "least_direct_gap_eV": 1.2, "density_g_per_cm3": 8.35, "volume_Å3_per_atom": 17.49, "magnetic_order": "antiferromagnetic", "kind_of_order_is_decided_in_this_method": true, "net_moment_μB_per_formula_unit": 0.0, "formation_energy_with_spin_orbit_eV_per_atom": -2.616, "band_gap_with_spin_orbit_eV": 1.16, "dimensions_of_bonding": 3, "is_polar": false, "nearest_neighbours_Å": {"Pu–O": 1.89, "Pb–O": 2.53}, "neighbours": {"Pb": "8 O (2 at 2.53, 4 at 2.61 and 2 at 2.92 Å)", "Pu": "6 O (2 at 1.89 to 1.97 and 4 at 2.25 to 2.37 Å, the nearest two 175° apart)", "O1": "2 Pu at 1.97 and 2.37 Å and 1 Pb at 2.53 Å", "O2": "3 Pu (2 at 2.25 and 1 at 2.32 Å) and 1 Pb at 2.92 Å", "O3": "1 Pu at 1.89 Å and 2 Pb at 2.61 Å"}, "shortest_distances_of_other_pairs_Å": {"Pu–Pu": 3.47, "Pb–Pu": 3.82}, "lowest_mixture_of_other_formulas": [{"formula": "PuO2", "space_group": "Fm-3m", "share_of_atoms": 0.667, "formation_energy_eV_per_atom": -3.581, "structure_is_from": "the Materials Project"}, {"formula": "PbO2", "space_group": "P4_2/mnm", "share_of_atoms": 0.333, "formation_energy_eV_per_atom": -0.964, "structure_is_from": "the Materials Project"}], "energy_above_that_mixture_meV_per_atom": 117}, "notes_on_the_results": {"notes": ["Through its 8 O, Pb shares edges with 2 Pb and 6 Pu, and corners with 2 Pu. Through its 6 O, Pu shares edges with 3 Pb and 3 Pu, and corners with 1 Pb and 2 Pu (Pu–O–Pu 147°)."]}, "run_times": {"relaxation_and_ground_state": ["The learned potential PET-OMat, first guess at the structure, which DFT may not use (9 atoms): 9 s on 4 vCPUs (AMD EPYC).", "r²SCAN single point, 12 runs: from 35 s (18 atoms, 40 k-points, spin-polarised, light settings) to 1.9 min (9 atoms, 72 k-points, spin-polarised) on 4 vCPUs (Intel Xeon), summing to 11 min.", "r²SCAN single point, 24 runs (spin-polarised): from 9 s (18 atoms, 40 k-points, light settings) to 7.0 min (18 atoms, 120 k-points) on 16 vCPUs, summing to 37 min.", "r²SCAN relaxation, 7 runs (spin-polarised): from 46 s to 6.6 min (both of those: 18 atoms, 36 k-points, 7 steps) on 16 vCPUs, summing to 20 min.", "r²SCAN single point with band energies, 2 runs (18 atoms, 144 k-points, spin-polarised): 78 s (bands at 5 k-points) and 1.9 min (bands at 73 k-points) on 16 vCPUs (Intel Xeon).", "r²SCAN single point with band energies (18 atoms, 25 k-points, bands at 9 k-points, spin-polarised): 85 s on 4 vCPUs (Intel Xeon).", "r²SCAN+SOC single point with band energies (18 atoms, 25 k-points, bands at 9 k-points): 4.6 min on 16 vCPUs (Intel Xeon).", "Together these used 18 vCPU-hours."]}}